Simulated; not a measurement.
{"formula": "BiPtSbO6", "space_group": "P-31c", "property": "elastic stiffness", "method": {"name": "r²SCAN, from the stresses under strains of about 1% with the atoms relaxed, at 0 K", "program": "dft", "known_error": "In our tests of r²SCAN on semiconductors and insulators without moments, the bulk modulus was typically 6% from the measured one (167 crystals), and the shear modulus 4%, mostly too high (57)."}, "notes": ["The constants are the independent ones, in Voigt's notation, with x along a and y in the plane of a and b.", "The first three moduli are a polycrystal's, as Hill's means of Reuss's and Voigt's bounds, and they give the sound speeds and the Debye temperature. The hydrostatic bulk modulus is a single crystal's, in the limit of zero pressure. The minimum conductivity is Cahill's estimate of what vibrations alone would carry in the same solid fully disordered, at high temperature, and isn't the crystal's.", "An elastically stable crystal can still have unstable vibrations.", "The values leave out spin–orbit coupling.", "The remaining notes are on the crystal's structure and ground state.", "In our tests on compounds of Rh, Ir, Pd, Pt or Au with oxygen or a halogen, the gap in r²SCAN was typically 30 to 50% narrower than HSE06's, which may itself be too wide.", "With spin–orbit coupling a gap in r²SCAN is usually too narrow, so it needn't be nearer the real one than the gap without."], "structure": {"cell": {"a": 5.282, "c": 9.945}, "sites": [["Bi", "2b", 0, 0, 0], ["Pt", "2c", "1/3", "2/3", 0.25], ["Sb", "2d", "2/3", "1/3", 0.25], ["O", "12i", 0.0019, 0.3643, 0.6407]], "relaxed_in": "r²SCAN", "starting_structure": "a calculated one from the Alexandria database"}, "values": {"bulk_modulus_GPa": 154, "shear_modulus_GPa": 65.0, "young_modulus_GPa": 171, "poisson_ratio": 0.32, "elastically_stable": true, "elastic_constants_GPa": {"C11": 279, "C12": 141, "C13": 113, "C33": 165, "C44": 74.7, "C15": 13.7}, "density_g_per_cm3": 8.59, "hydrostatic_bulk_modulus_GPa": 147, "bulk_modulus_bounds_GPa": [147, 162], "shear_modulus_bounds_GPa": [62.5, 67.4], "universal_anisotropy_index": 0.5, "bulk_over_shear_modulus": 2.37, "young_moduli_along_x_y_z_GPa": [177, 177, 105], "linear_compressibilities_along_x_y_z_per_TPa": [1.19, 1.19, 4.44], "longitudinal_sound_speed_km_per_s": 5.29, "transverse_sound_speed_km_per_s": 2.75, "mean_sound_speed_km_per_s": 3.08, "debye_temperature_K": 386, "minimum_lattice_thermal_conductivity_W_per_m_K": 1.1}, "ground_state": {"method": "r²SCAN", "program": "dft", "energy_above_hull_meV_per_atom": 7, "magnetic_order": "none"}, "run_times": {"this_property": ["r²SCAN relaxation in a fixed cell for the elastic constants, 5 runs (18 atoms, 75 k-points): from 5 s (1 step) to 17 s (6 steps) on 16 vCPUs (AMD EPYC), summing to 67 s."]}}